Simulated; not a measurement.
{"formula": "Zr5Sn3N", "space_group": "P6_3/mcm", "property": "surface energy and work function", "of": {"face": "(0 0 0 1)", "terminations": ["Zr3Sn3, with Zr2N at 1.45 Å beneath it as cut", "Zr2N, with Zr3Sn3 at 1.45 Å beneath it as cut"]}, "method": {"name": "r²SCAN on a slab", "program": "dft", "known_error": "In our r²SCAN tests, work functions were 0.2 eV too low on average and up to 0.7 (37 faces of 16 crystals), and five elements' mean surface energies within 21% of measurement; compounds' are untested."}, "notes": ["The surface stress is rough: in our test on one face of a metal, it went from 0.8 to 1.9 N/m with the mesh and the thickness.", "The cut breaks 22.6 Zr–Zr (2.89 to 3.69 Å), 19.4 Zr–Sn (2.95 to 3.29 Å), 4.9 Sn–Sn (3.30 Å) and 4.9 Zr–N (2.36 Å) bonds per nm², for the two new faces together.", "The slab's two sides differ, so its energy and stress are their means, and any pair of numbers is in the order of the terminations.", "The slab is bare and stoichiometric. A learned potential (PET-OMat) chose its cut and starting positions, from which r²SCAN relaxed it, with its middle held. A reconstruction may have been missed, and no other thickness was tried.", "The values leave out spin–orbit coupling."], "structure": {"cell": {"a": 8.451, "c": 5.781}, "sites": [["Zr", "4d", "1/3", "2/3", 0], ["Zr", "6g", 0.2205, 0, 0.25], ["Sn", "6g", 0.5946, 0, 0.25], ["N", "2b", 0, 0, 0]], "relaxed_in": "r²SCAN", "starting_structure": "a calculated one from the Materials Project", "slab": {"atoms": 36, "thickness_A": 11.6, "surface_cell": {"a": 8.45, "b": 8.45, "gamma": 120.0}}}, "values": {"mean_surface_energy_J_per_m2": 1.6, "work_function_eV": [4.24, 2.67], "mean_tensile_surface_stress_averaged_over_directions_N_per_m": 1.2, "outer_atoms_move_out_from_slab_middle_A": [{"Zr": -0.29, "Sn": 0.17}, {"Zr": -0.01, "N": -0.41}]}, "ground_state": {"method": "r²SCAN", "program": "dft", "energy_above_hull_meV_per_atom": 0, "magnetic_order": "none"}, "notes_on_the_results": {"notes": ["Another cut of this face gives 1.55 J/m²."]}, "run_times": {"this_property": ["The learned potential PET-OMat, first guess at the structure, which DFT may not use (18 atoms): 9 s on 4 vCPUs (Intel Xeon).", "The learned potential PET-OMat, screening and relaxations of candidate slabs, 4 runs (at most 112 atoms): from 67 s (1 face) to 5.2 min (12 faces) on 16 vCPUs (AMD EPYC), summing to 9.0 min.", "r²SCAN relaxation in a fixed cell, 6 runs (cell with vacuum): from 26 s (36 atoms, 25 k-points, 4 steps) to 8.4 min (108 atoms, 12 k-points, 6 steps) on 16 vCPUs, summing to 19 min.", "r²SCAN single point, 12 runs: from 14 s (18 atoms, 588 k-points) to 6.6 min (108 atoms, 24 k-points, cell with vacuum) on 16 vCPUs (AMD EPYC), summing to 24 min.", "Together these used 14 vCPU-hours.", "These runs were for 6 cuts of its faces together."]}}